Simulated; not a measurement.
{"formula": "SrRh2InSi", "space_group": "P4/nmm", "property": "electric field gradients and quadrupole couplings", "method": {"name": "r²SCAN", "program": "dft", "known_error": "In our tests on 74 crystals, 83 quadrupole couplings of various elements lay typically 10% from the measured ones, and within 25% four times in five, though small ones can be far off."}, "notes": ["The gradients are for atoms at rest. Vzz is the tensor's principal value of largest size. A coupling is the size of eQVzz/h, for the isotope's tabulated quadrupole moment Q (Stone, IAEA, INDC(NDS)-0833, 2021). A site's number counts its element's sites in the structure's order.", "Spin–orbit coupling is left out, which can move the gradients at and beside In. In our tests it moved some heavy elements' by next to nothing, and Bi's in Bi₂Se₃ by over half."], "caution": "Some of these results are doubtful; see the notes after them.", "values": {"sites": {"Sr": {"Vzz_1e21_V_per_m2": 3.8, "asymmetry": 0.0, "isotope": "87Sr", "quadrupole_coupling_size_MHz": 28.0, "highest_NQR_line_MHz": 4.67}, "Rh1": {"Vzz_1e21_V_per_m2": 2.31, "asymmetry": 0.0}, "Rh2": {"Vzz_1e21_V_per_m2": -4.17, "asymmetry": 0.0}, "In": {"Vzz_1e21_V_per_m2": -3.67, "asymmetry": 0.0, "Vzz_axis": "along c", "isotope": "115In", "quadrupole_coupling_size_MHz": 68.5, "highest_NQR_line_MHz": 11.4}, "Si": {"Vzz_1e21_V_per_m2": -2.74, "asymmetry": 0.0}}}, "structure": {"origin_choice": 2, "cell": {"a": 4.284, "c": 10.577}, "sites": [["Sr", "2c", 0.25, 0.25, 0.237], ["Rh", "2a", 0.75, 0.25, 0], ["Rh", "2c", 0.25, 0.25, 0.6648], ["In", "2b", 0.75, 0.25, 0.5], ["Si", "2c", 0.25, 0.25, 0.8903]], "relaxed_in": "r²SCAN", "starting_structure": "a guess, made by putting other elements into another crystal's structure, and relaxing or resizing it with learned potentials"}, "ground_state": {"method": "r²SCAN", "program": "dft", "energy_above_hull_meV_per_atom": 14, "magnetic_order": "none"}, "notes_on_the_results": {"notes": ["By Löwdin's projections, In's p orbital along the axis of Vzz holds 0.72 electrons, and the two across it 0.66 each on average. These counts move charge from anions to cations, so they compare only between sites with like neighbours, and to about 0.03 electron. In our tests an imbalance of under 0.2 electron followed the gradient poorly.", "At Sr, Rh1, Rh2 and Si, a coarser mesh of k-points may change the gradient by up to a quarter, or by 0.04 × 10²¹ V/m² where it is small."]}, "run_times": {"this_property": ["r²SCAN single point with electric field gradients (10 atoms, 2,000 k-points): 18 s on 16 vCPUs (AMD EPYC).", "r²SCAN single point with electric field gradients (10 atoms, 968 k-points): 24 s on 4 vCPUs (AMD EPYC).", "r²SCAN single point (10 atoms, 432 k-points): 19 s on 4 vCPUs (AMD EPYC).", "Together these used 7.7 vCPU-minutes."]}}